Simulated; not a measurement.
{"formula": "BiNbO4", "space_group": "P-1", "property": "a calculation that gave no result", "of": {"calculation": "a search for hops in a learned potential", "settings": {"ion": "O", "by": "interstitial"}}, "method": {"name": "a search for hops in a learned potential, for the crystal as relaxed in r²SCAN", "program": "UPET 0.3.1, and the DFT code"}, "notes": ["The remaining notes are on the crystal's structure and ground state.", "A real form can lie above another if it is made at high pressure or temperature. DFT can also misrank two forms, as r²SCAN puts rutile above anatase, and hcp Co above bcc.", "With spin–orbit coupling a gap in r²SCAN is usually too narrow, so it needn't be nearer the real one than the gap without."], "caution": "The crystal's structure or ground state is in some doubt; see the notes after the results.", "structure": {"cell": {"a": 5.543, "b": 7.651, "c": 7.973, "alpha": 77.79, "beta": 89.74, "gamma": 92.86}, "sites": [["Bi", "2i", 0.2169, 0.1667, 0.1264], ["Bi", "2i", 0.2651, 0.1219, 0.6282], ["Nb", "2i", 0.255, 0.6747, 0.1779], ["Nb", "2i", 0.2768, 0.6554, 0.6783], ["O", "2i", 0.0386, 0.8442, 0.6472], ["O", "2i", 0.0626, 0.4534, 0.7177], ["O", "2i", 0.0586, 0.894, 0.1765], ["O", "2i", 0.2011, 0.6704, 0.9515], ["O", "2i", 0.3434, 0.6808, 0.4472], ["O", "2i", 0.4209, 0.448, 0.2286], ["O", "2i", 0.4599, 0.1701, 0.8612], ["O", "2i", 0.4943, 0.104, 0.3219]], "relaxed_in": "r²SCAN", "starting_structure": "a measured one from the Crystallography Open Database"}, "ground_state": {"method": "r²SCAN", "program": "dft", "energy_above_hull_meV_per_atom": 8, "magnetic_order": "none"}, "notes_on_the_results": {"notes": ["No barrier is given for interstitial O, since the search in the learned potential failed to reach the saddle of a hop that may decide the barrier, and a second search, in PET-OMat, gave no sound path either. So DFT had no sound path to calculate. The search ran in the learned potential PET-MAD, in a supercell of 48 atoms that repeats every 9.2 Å, with the crystal's lattice held. The interstitial and its saddles were then relaxed again in a cell of 288 atoms (16.7 Å), whose energies are given. The potential has no notion of charge. The interstitial can rest in several forms. Form A is at (0.21, 0.41, 0.74), with 1 Nb at 2.00 Å and 1 O at 1.46 Å. Form B, which is 0.08 eV higher, is at (0.14, 0.44, 0.61), with 1 Nb at 2.00 Å and 1 O at 1.46 Å. Form C, which is 0.09 eV higher, is at (0.07, 0.59, 0.01), with 1 Nb at 2.01 Å and 1 O at 1.46 Å. Form D, which is 0.14 eV higher, is at (0.53, 0.40, 0.50), with 1 Nb at 1.99 Å and 1 O at 1.47 Å. Form E, which is 0.20 eV higher, is at (0.28, 0.42, 0.26), with 1 Nb at 2.03 Å and 1 O at 1.46 Å. Form F, which is 0.27 eV higher, is at (0.49, 0.45, 0.14), with 1 Nb at 2.06 Å and 1 O at 1.48 Å. Form G, which is 0.29 eV higher, is at (0.49, 0.04, 0.96), with 1 O at 1.46 Å. Form H, which is 0.33 eV higher, is at (0.62, 0.69, 0.16), with 1 Nb at 1.99 Å and 1 O at 1.46 Å. Energies are counted from the interstitial's lowest form. The interstitial's lowest hops are one from form E to form F, in which 2 atoms move together, by 0.83 and 0.83 Å, with its saddle at 0.28 eV; one from form A to form B, in which 2 atoms move together, by 0.98 and 0.91 Å, at 0.32 eV; one from form G to form H, in which 2 atoms move together, by 1.16 and 1.12 Å, at 0.34 eV; one from form D to form F, in which 2 atoms move, but not in step, by 2.19 and 0.83 Å, at 0.88 eV (1.36 in the smaller cell); one from form A to form F, in which 2 atoms move together, by 3.44 and 0.91 Å, at 0.94 eV (1.27 in the smaller cell). Of 80 candidate hops, 14 were followed to a saddle. As the potential relaxes them, without DFT, the hops that it followed to a saddle cross the crystal along a at 1.30 eV, which is at best an upper limit. That figure doesn't count as a value. Halfway along, and roughly relaxed by the potential in the smaller cell, 2 hops whose saddles weren't reached lie at 0.18 eV and 0.21 eV. The search broke down there, so that is no result. Their bands had their highest images at 1.25 eV and 1.44 eV when given up, which is no result either. The search was then repeated with PET-OMat as the potential. As the potential relaxes them, without DFT, the hops that it followed to a saddle cross the crystal along [2 1 −1] at 1.39 eV, which is at best an upper limit. That figure doesn't count as a value. As the potential relaxes it, a form of the interstitial has equivalent places 0.7 Å apart, which the search counts as one. No saddle was sought for the step between them, so if the path needs that step, the barrier may be higher. Halfway along, and roughly relaxed by the potential in the smaller cell, 2 hops whose saddles weren't reached lie at 0.21 eV and 0.26 eV. The search broke down there, so that is no result. Their bands had their highest images at 32.55 eV and 20.16 eV when given up, which is no result either. Every barrier, place, length and energy here, but the perfect crystal's, comes from structures that the learned potential relaxed and DFT didn't. Fixed settings of the search for hops, unless a run says otherwise: BFGS relaxes the defect's forms to 0.015 eV/Å or for 150 steps, whichever comes first. Each hop is first relaxed halfway along, in up to 5 of the roomiest ways past the atoms in between. Only hops that may bear on a barrier, and a few more, get a band, by one of those ways. Another way gets one only if its middle lies below that band's top, so a lower way can be missed. A band starts with 5 to 9 images between its ends, and has springs of 1 eV/Å² and the improved tangent. FIRE moves it to 0.3 eV/Å or for 25 steps, and then, with its top image climbing and looser limits for the others, to 0.04 eV/Å or for 80 steps. A band that passes a resting place is split there. A top image that hasn't settled is then moved on its own, by BFGS. A hop is given up if its ends relax to other places, if over 0.12 eV/Å is left on its top image, or if an atom jumps over 2.2 Å between images. In a larger cell BFGS relaxes each form and saddle to 0.01 eV/Å or for 110 steps, with a saddle kept from moving along its band. Any band still running 120 minutes into the search is stopped, and so is any relaxation at 180 minutes. Within one search, any second potential only recalculates the energies, with no atom moved, and its figures aren't given here.", "The remaining notes are on the crystal's structure and ground state.", "The crystal lies 8 meV per atom above another structure of this formula, a measured one (COD 1532718) in space group Pnna.", "Without spin–orbit coupling, a wide gap in r²SCAN of an oxide of Bi is typically within about 10% of the measured edge of absorption."]}, "run_times": {"this_calculation": ["The learned potential PET-MAD, relaxations and nudged elastic bands for an interstitial's hops, then single points of the smaller cell in PET-OMat (49 atoms, at least 14 paths, minima and saddles relaxed again with 289 atoms): 2.1 h on 16 vCPUs (AMD EPYC).", "The learned potential PET-OMat, relaxations and nudged elastic bands for an interstitial's hops, then single points of the smaller cell in PET-MAD (49 atoms, at least 12 paths, minima and saddles relaxed again with 289 atoms): 59 min on 16 vCPUs (Intel Xeon).", "Together these used 50 vCPU-hours."]}}